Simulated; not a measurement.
{"fragment": "CH3N", "formula": "CH3N", "face": "IrSi(011)", "about": "Part of a network of reactions for the thermal atomic layer deposition of IrSi on itself. The slab was cut from the crystal at rev-vdW-DF2's lattice (a = 5.556, b = 3.295, c = 6.265 Å), and is 7.4 Å thick, with its lowest 50% of atoms held and Si outermost. In rev-vdW-DF2 it had the lowest surface energy, by only 1 to 3%, of 38 endings of 9 low-index faces that aren't polar, each in its smallest cell, at chemical potentials midway between those of the film's equilibria with its two neighbouring solids. In rev-vdW-DF2's tests of this slab with Cl, CO and an adatom, a finer k-mesh than the energies' moved an energy of adsorption by up to 0.03 eV (1.6%), and more held layers by 0.07 eV (4.1%), where the percentages are of those energies' mean size.", "method": "Plane-wave PAW DFT. rev-vdW-DF2 made the structures and vibrations, from starts that learned potentials proposed, and r²SCAN+rVV10, optB88-vdW and RPBE are single points on those structures. optB88-vdW is close kin to rev-vdW-DF2, so their agreement shows little, and RPBE has no dispersion, so it binds large fragments too weakly. A star marks what is adsorbed. Each fragment is alone in its cell on a clean face, where a film that grows is crowded and rough. Energies are electronic, with no zero-point energy unless they say so. The slab is Ir48Si48, with its lowest 48 atoms held, in a cell of 1.57 nm² by 22.5 Å, with a dipole correction. Its k-mesh is 2×2 shifted for structures and 2×2 shifted for energies, which are extrapolated from a Gaussian smearing of 0.2 eV. Each energy had a search for lower electronic states. rev-vdW-DF2's also tested for a magnet, and the other methods have spin only where it found one. Free molecules and solids were relaxed in rev-vdW-DF2 too, in cells and meshes of their own, and each method has one cutoff for them and the slab. Atoms count as bonded within 1.22 times the sum of their covalent radii plus 0.1 Å, and hollows of different stacking aren't told apart. Wavenumbers are with the slab held still, so by the reduced mass the stretch of a bond to one of its atoms is too low, by up to about half where that atom is much the lighter.", "search": "The learned potential PET-MAD relaxed 40 starts, which were made by docking it at random sites. It then tried 16 changes to the lowest. Another learned potential relaxed 96 more starts. DFT relaxed 5 of the proposed structures.", "known_errors": ["Against 9 binding energies of H, O and small molecules on Ru, Rh and Ir, derived from measurements, the mean absolute error was 0.33 eV (29% of the mean size) in rev-vdW-DF2, 0.49 (43%) in r²SCAN+rVV10, 0.33 (29%) in optB88-vdW and 0.29 (25%) in RPBE. In rev-vdW-DF2, all of them were too strong. RPBE's error is mostly that of NH₃ and two alkanes, which it binds too weakly or not at all. In rev-vdW-DF2, 7 differences between them of over 0.2 eV (0.61 on average) were 25% off, and 100% had the right sign. So rev-vdW-DF2 missed our pass mark (0.2 eV and 25%, with differences under 50% off and 85% right in sign). Trends between faces are barely tested. No measured case had a halogen, a precursor or a large ligand, or was on Mo or a compound.", "A random 75 early fragments were searched again, about three times as hard and from another seed. In rev-vdW-DF2 that found a state over 0.1 eV lower (3% of a mean formation energy) in 6 of them, by at most 0.8 eV. The larger ones among them had had about 50 to 65 starts on PET-MAD, where later ones have 112."], "first_starts_that_became_something_else_on_PET-MAD": {"HCN* + 2 H*": 3}, "formation_energy_eV": {"reaction": "CH4(g) + NH3(g) → CH3N* + 2 H2(g)", "rev-vdW-DF2": 1.19, "r²SCAN+rVV10": 1.26, "optB88-vdW": 1.2, "RPBE": 2.06, "range": "0.87 eV, 61% of their mean size (0.07 eV without RPBE)", "signs": "agree"}, "in_rev-vdW-DF2": {"bonded": "N to 2 Ir and 1 Si", "bonds_to_the_slab_Å": {"N5–Si(s)": [1.76], "N5–Ir(s)": [2.12, 2.2]}, "own_bonds_Å": {"C1–H2": 1.1, "C1–H3": 1.1, "C1–H4": 1.1, "C1–N5": 1.45}, "bader_charge_e": -0.96, "bader_charges_e": {"C1": 0.35, "H2": 0.02, "H3": 0.01, "H4": 0.02, "N5": -1.38}, "work_function_eV": {"clean": 4.95, "with_it": 4.7}, "d_band_centre_of_the_bonded_atoms_when_clean_eV": -2.11, "largest_move_of_a_slab_atom_Å": 0.38, "wavenumbers_cm-1": "135 175 220 345 385 512 1067 1079 1121 1382 1410 1424 2898 2963 2984", "poses_and_their_eV_above_it_on_the_structures_mesh": [["N to 2 Ir and 1 Si", 0.0], ["N to 1 Ir and 1 Si", 0.12], ["N to 1 Ir and 1 Si", 0.15]], "structure_Å": "C1 0.00 0.00 2.03; H2 0.66 0.57 2.70; H3 -0.25 -0.97 2.50; H4 -0.93 0.57 1.88; N5 0.66 -0.22 0.75; Ir(s) -0.30 -1.19 -0.87; Ir(s) 1.24 1.41 -0.60; Si(s) 2.18 -0.97 0.27"}, "run_times": ["a search for a fragment's poses with the learned potential PET-MAD (101 atoms): 324 s on 16 vCPUs (AMD EPYC).", "relaxations with a learned potential, and not DFT (101 atoms): 14 s on one shared H100.", "rev-vdW-DF2 relaxation of a slab, 6 runs (96 to 101 atoms): 55 to 267 s each on 16 vCPUs (AMD EPYC, Intel Xeon).", "rev-vdW-DF2 single point on a slab, with a search for lower electronic states, 3 runs (96 to 101 atoms): 24 to 513 s each on 16 vCPUs (AMD EPYC, Intel Xeon).", "r²SCAN+rVV10 single point on a slab, with a search for lower electronic states, 2 runs (96 to 101 atoms): 126 to 156 s each on 16 vCPUs (AMD EPYC).", "optB88-vdW single point on a slab, with a search for lower electronic states, 2 runs (96 to 101 atoms): 24 to 68 s each on 16 vCPUs (AMD EPYC, Intel Xeon).", "RPBE single point on a slab, with a search for lower electronic states, 2 runs (96 to 101 atoms): 22 to 25 s each on 16 vCPUs (AMD EPYC).", "rev-vdW-DF2 force constants of an adsorbate by finite differences in the DFT code (101 atoms): 534 s on 16 vCPUs (AMD EPYC)."]}